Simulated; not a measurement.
{"formula": "Ta2NbSe4S2", "space_group": "P3m1", "property": "electric field gradients and quadrupole couplings", "method": {"name": "r²SCAN+rVV10", "program": "dft", "known_error": "In our tests on 74 crystals, none a known magnet or with a U, 83 quadrupole couplings lay typically 10% from the measured ones, but small ones can be far off, and in four salts with nearly degenerate d orbitals Fe's Mössbauer splittings were mostly 1.6 to 3 times too large."}, "notes": ["The gradients are for atoms at rest. Vzz is the tensor's principal value of largest size. A coupling is the size of eQVzz/h, for the isotope's tabulated quadrupole moment Q (Stone, IAEA, INDC(NDS)-0833, 2021). A site's number counts its element's sites in the structure's order.", "Spin–orbit coupling is left out, which can move the gradients at and beside Ta. In our tests it moved some heavy elements' by next to nothing, and Bi's in Bi₂Se₃ by over half.", "The gradients are those of the magnetic state, whose order, uneven filling of the orbitals or slight distortion can give a site a gradient or an asymmetry that the structure's symmetry forbids. Where it makes a site's atoms differ, the largest is given. An NQR line leaves out the hyperfine field of that order, which would split it.", "The remaining notes are on the crystal's structure and ground state.", "The magnetic orders were compared without spin–orbit coupling, which is strong on Ta, and can change which is lowest.", "r²SCAN+rVV10 can give a metal moments that are too large, or that the real one lacks, and can choose the wrong order."], "caution": "The crystal's structure or ground state is in some doubt; see the notes after the results.", "values": {"sites": {"Ta1": {"Vzz_1e21_V_per_m2": -18.0, "asymmetry": 0.0, "isotope": "181Ta", "quadrupole_coupling_size_MHz": 1377, "highest_NQR_line_MHz": 295}, "Ta2": {"Vzz_1e21_V_per_m2": -18.2, "asymmetry": 0.0, "isotope": "181Ta", "quadrupole_coupling_size_MHz": 1398, "highest_NQR_line_MHz": 300}, "Nb": {"Vzz_1e21_V_per_m2": -7.1, "asymmetry": 0.0, "Vzz_axis": "along c", "isotope": "93Nb", "quadrupole_coupling_size_MHz": 54.9, "highest_NQR_line_MHz": 9.16}, "Se1": {"Vzz_1e21_V_per_m2": -5.18, "asymmetry": 0.0}, "Se2": {"Vzz_1e21_V_per_m2": -5.1, "asymmetry": 0.0}, "Se3": {"Vzz_1e21_V_per_m2": -5.23, "asymmetry": 0.0}, "Se4": {"Vzz_1e21_V_per_m2": -5.25, "asymmetry": 0.0}, "S1": {"Vzz_1e21_V_per_m2": -4.02, "asymmetry": 0.0, "isotope": "33S", "quadrupole_coupling_size_MHz": 6.75, "highest_NQR_line_MHz": 3.38}, "S2": {"Vzz_1e21_V_per_m2": -4.04, "asymmetry": 0.0, "isotope": "33S", "quadrupole_coupling_size_MHz": 6.77, "highest_NQR_line_MHz": 3.39}}}, "structure": {"cell": {"a": 3.417, "c": 19.643}, "sites": [["Ta", "1a", 0, 0, 0], ["Ta", "1b", "1/3", "2/3", 0.3333], ["Nb", "1a", 0, 0, 0.6542], ["Se", "1a", 0, 0, 0.2477], ["Se", "1a", 0, 0, 0.4186], ["Se", "1b", "1/3", "2/3", 0.0856], ["Se", "1b", "1/3", "2/3", 0.9147], ["S", "1b", "1/3", "2/3", 0.576], ["S", "1b", "1/3", "2/3", 0.7322]], "relaxed_in": "r²SCAN+rVV10", "starting_structure": "a calculated one from the Alexandria database"}, "ground_state": {"method": "r²SCAN+rVV10", "program": "dft", "energy_above_hull_meV_per_atom": 37, "magnetic_order": "ferromagnetic", "kind_of_order_is_decided_in_this_method": false}, "notes_on_the_results": {"notes": ["By Löwdin's projections, Nb's d orbitals hold 3.95 electrons, and dxy + dx²−y² − (dxz + dyz)/2 − dz² is +0.02, with z along the axis of Vzz. These counts move charge from anions to cations, so they compare only between sites with like neighbours, and to about 0.03 electron. A positive imbalance makes Vzz more positive, but uneven p orbitals, which aren't counted, often outweigh it.", "At Ta1, Ta2, Se1, Se2, Se3, Se4, S1 and S2, a coarser mesh of k-points may change the gradient by up to a quarter, or by 0.04 × 10²¹ V/m² where it is small.", "The remaining notes are on the crystal's structure and ground state.", "The magnetic order is undecided, since the lowest states are too close to rank with confidence."]}, "run_times": {"this_property": ["r²SCAN+rVV10 single point with electric field gradients, 2 runs (9 atoms, spin-polarised): 83 s (1,444 k-points) and 2.6 min (2,304 k-points) on 16 vCPUs (AMD EPYC).", "r²SCAN+rVV10 single point (9 atoms, 450 k-points, spin-polarised): 70 s on 16 vCPUs (AMD EPYC).", "Together these used 82 vCPU-minutes."]}}